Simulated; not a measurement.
{"formula": "KSc(SO4)2", "space_group": "P-3m1", "property": "dielectric response", "method": {"name": "r²SCAN perturbation theory, at 0 K", "program": "dft"}, "notes": ["The indices and the reflectance, at normal incidence, hold well below the gap and above the vibrations, and the polarisability is by Clausius and Mossotti's relation. A single permittivity is a mean over directions, and the single index and the reflectance follow from the mean electronic permittivity. The principal indices are listed lowest first, and the birefringence is their spread.", "Tensors have x along a and y in the plane of a and b, and a Born tensor is that of the atom at its site's listed position, with a row for each direction of the field. An element's sites are numbered in the structure's order.", "The listed frequencies are harmonic, at Γ and transverse, with each degenerate set given once, and a negative one is imaginary. Stability away from Γ wasn't calculated.", "The remaining notes are on the crystal's structure and ground state.", "The gap in r²SCAN is typically 20 to 30% too narrow, by our tests."], "caution": "Some of these results are doubtful; see the notes after them.", "values": {"static_permittivity": null, "electronic_permittivity": 2.54, "ionic_permittivity": null, "refractive_index": 1.59, "principal_refractive_indices": [1.565, 1.607, 1.607], "birefringence": 0.043, "reflectance_below_the_gap": 0.052, "electronic_polarisability_Å3_per_formula_unit": 14.5, "static_permittivity_tensor": null, "electronic_permittivity_tensor": [[2.58, 0, 0], [0, 2.58, 0], [0, 0, 2.45]], "born_charges_e": [{"site": "K", "mean": 1.22, "tensor": [[1.18, 0, 0], [0, 1.18, 0], [0, 0, 1.31]]}, {"site": "Sc", "mean": 4.37, "tensor": [[4.63, 0, 0], [0, 4.63, 0], [0, 0, 3.84]]}, {"site": "S", "mean": 4.18, "tensor": [[4.42, 0, 0], [0, 4.42, 0], [0, 0, 3.68]]}, {"site": "O1", "mean": -1.35, "tensor": [[-1.03, 0, 0], [0, -1.03, 0], [0, 0, -1.97]]}, {"site": "O2", "mean": -1.87, "tensor": [[-2.67, 0.98, 0.99], [0.98, -1.53, -0.57], [0.7, -0.4, -1.43]]}], "infrared_active_frequencies_cm-1": [76, 124, 132, 269, 376, 416, 574, 640, 1049, 1062, 1227], "permittivity_that_each_adds": null, "other_optical_frequencies_cm-1": [-79, -27, 88, 178, 214, 437, 597, 628, 1043, 1079, 1304], "highest_polar_longitudinal_frequency_cm-1": 1308}, "measured": ["Measured on KSc(SO4)2 (phase not stated): refractive index 1.528 (single crystal, at 589 nm, in the basal plane, crystals regarded as uniaxial positive)."], "structure": {"cell": {"a": 5.244, "c": 7.539}, "sites": [["K", "1a", 0, 0, 0], ["Sc", "1b", 0, 0, 0.5], ["S", "2d", "1/3", "2/3", 0.2626], ["O", "2d", "1/3", "2/3", 0.0712], ["O", "6i", 0.1805, 0.8195, 0.3323]], "relaxed_in": "r²SCAN", "starting_structure": "a calculated one from the Materials Cloud three-dimensional crystals database, as copied in the data set Massive Atomic Diversity"}, "ground_state": {"method": "r²SCAN", "program": "dft", "energy_above_hull_meV_per_atom": 13, "magnetic_order": "none"}, "notes_on_the_results": {"notes": ["The static permittivity is too unsure to count as a result. A vibration at Γ is imaginary, at 79i cm⁻¹, so in r²SCAN the crystal would distort, unless zero-point motion or heat holds it. The ions' response holds only at a minimum. Moving the atoms along the vibration at 79i cm⁻¹ would lower the space group to P-3. As calculated, the static permittivity would be 8.76 in the plane of a and b and 5.54 along c, with a mean of 7.68.", "The lowest optical vibration's kinetic energy is 100% O, and the highest one's 56% O and 44% S.", "By site, the lowest vibration's kinetic energy is 100% O2.", "The structure's symmetry forbids piezoelectricity.", "The remaining notes are on the crystal's structure and ground state.", "The crystal lies 13 meV per atom above another structure of this formula, one from the Materials Project in space group C2/m."], "on_the_method": {"known_error": "In our tests against measurements, in r²SCAN, electronic permittivities under 5, in transition metals' compounds, were typically 10% off (4 crystals)."}}, "run_times": {"this_property": ["r²SCAN DFPT Γ-point phonons, permittivity and Born charges with their ground state (12 atoms, 75 k-points, further k-points of its own for the field's response): 19 s on 16 vCPUs (AMD EPYC)."]}}